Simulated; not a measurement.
{"formula": "Mg2NiH4", "space_group": "C2/c", "property": "Seebeck coefficient against doping and temperature", "of": {"carriers": "electrons"}, "method": {"name": "Boltzmann equation at a constant relaxation time, on r²SCAN's bands with spin–orbit coupling", "program": "The DFT code and BoltzTraP2 26.3.1", "known_error": "In our only tests with gaps over 1 eV in r²SCAN, on three oxides and TiCoSb, whose gaps reach 2.2 eV, it fell short of all 14 measured coefficients, typically by a third."}, "notes": ["BoltzTraP2 interpolated the bands from 552 k-points that symmetry leaves distinct, and misses further points near the edges by about 2 meV.", "Each mass is that of one parabolic band with as many electrons and the same conductivity or Seebeck coefficient.", "The values without an axis are for grains of all orientations side by side. In so low a symmetry the axes are the conductivity's principal ones, which are found anew at each doping and temperature.", "While one sign of carrier conducts, the coefficient depends on how the relaxation time changes with energy, and not on its length. The second set of values has scattering in proportion to the density of states, which in doped crystals missed measurements by more, nearly always falling short, and sometimes had the wrong sign.", "Doping only moves the Fermi level in the static crystal's bands, which is crude at 10²¹ per cm³. Phonon drag and polarons are left out, and whether the crystal can be so doped or so heated isn't calculated.", "The remaining notes are on the crystal's structure and ground state.", "The gap in r²SCAN is typically 20 to 30% too narrow, by our tests."], "caution": "Some of these results are doubtful; see the notes after them.", "structure": {"cell": {"a": 14.259, "b": 6.349, "c": 6.426, "beta": 113.52}, "sites": [["Mg", "4e", 0, 0.025, 0.25], ["Mg", "4e", 0, 0.5275, 0.25], ["Mg", "8f", 0.236, 0.0129, 0.9207], ["Ni", "8f", 0.1202, 0.2301, 0.0822], ["H", "8f", 0.0116, 0.2921, 0.0554], ["H", "8f", 0.1235, 0.0106, 0.5771], ["H", "8f", 0.1385, 0.3146, 0.8776], ["H", "8f", 0.2093, 0.3059, 0.3025]], "relaxed_in": "r²SCAN", "starting_structure": "a calculated one from the Materials Project"}, "values": {"net_doping_per_cm3": [1e+18, 1e+19, 1e+20, 1e+21], "seebeck_coefficient_microvolt_per_K": {"300 K": [-562, -365, -176, -53], "600 K": [-648, -450, -256, -104], "900 K": [-707, -509, -314, -145]}, "seebeck_coefficient_with_scattering_by_density_of_states_microvolt_per_K": {"300 K": [-508, -313, -141, -8], "600 K": [-597, -400, -207, -45], "900 K": [-646, -448, -252, -80]}, "seebeck_coefficient_by_axis_microvolt_per_K": {"best conducting": {"300 K": [-546, -350, -166, -54], "600 K": [-642, -445, -253, -104], "900 K": [-704, -506, -311, -141]}, "second": {"300 K": [-577, -379, -183, -54], "600 K": [-649, -451, -255, -108], "900 K": [-710, -512, -316, -152]}, "third": {"300 K": [-581, -383, -190, -49], "600 K": [-657, -459, -263, -102], "900 K": [-712, -514, -317, -144]}}, "conductivity_over_relaxation_time_1e18_per_ohm_m_s": {"300 K": [0.039, 0.39, 3.8, 31], "600 K": [0.036, 0.36, 3.5, 31], "900 K": [0.033, 0.33, 3.2, 29]}, "conductivity_over_relaxation_time_by_axis_1e18_per_ohm_m_s": {"best conducting": {"300 K": [0.059, 0.58, 5.4, 43], "600 K": [0.05, 0.5, 4.8, 42], "900 K": [0.045, 0.45, 4.4, 39]}, "second": {"300 K": [0.033, 0.33, 3.4, 26], "600 K": [0.032, 0.32, 3.1, 26], "900 K": [0.029, 0.29, 2.9, 26]}, "third": {"300 K": [0.025, 0.25, 2.7, 24], "600 K": [0.026, 0.26, 2.6, 24], "900 K": [0.025, 0.25, 2.4, 22]}}, "undoped_seebeck_coefficient_microvolt_per_K": {"900 K": -422}, "undoped_seebeck_coefficient_with_scattering_by_density_of_states_microvolt_per_K": {"900 K": -897}, "undoped_seebeck_coefficient_by_axis_microvolt_per_K": {"best conducting": {"900 K": -645}, "second": {"900 K": -258}, "third": {"900 K": -291}}, "undoped_conductivity_over_relaxation_time_1e18_per_ohm_m_s": {"900 K": 0.00016}, "undoped_conductivity_over_relaxation_time_by_axis_1e18_per_ohm_m_s": {"best conducting": {"900 K": 0.00019}, "second": {"900 K": 0.00016}, "third": {"900 K": 0.00013}}, "undoped_carriers_of_each_sign_per_cm3": {"900 K": 3400000000000000.0}, "fermi_level_above_the_conduction_band_bottom_eV": {"300 K": [-0.1, -0.04, 0.03, 0.2], "600 K": [-0.26, -0.14, -0.01, 0.19], "900 K": [-0.45, -0.27, -0.08, 0.16]}, "conductivity_mass_in_electron_masses": {"300 K": [0.73, 0.73, 0.74, 0.91], "600 K": [0.79, 0.79, 0.8, 0.92], "900 K": [0.86, 0.86, 0.87, 0.96]}, "seebeck_mass_in_electron_masses": {"300 K": [1.7, 1.7, 1.7, 1.8], "600 K": [1.7, 1.7, 1.7, 1.9], "900 K": [1.7, 1.8, 1.8, 1.9]}, "highest_power_factor_over_relaxation_time_1e10_W_per_m_K2_s": {"300 K": 12, "600 K": 33, "900 K": 61}, "doping_at_that_power_factor_per_cm3": {"300 K": 1e+20, "600 K": 1e+21, "900 K": 1e+21}, "seebeck_coefficient_at_that_power_factor_microvolt_per_K": {"300 K": -153, "600 K": -104, "900 K": -145}, "gap_of_these_bands_eV": 1.88}, "ground_state": {"method": "r²SCAN", "program": "dft", "energy_above_hull_meV_per_atom": 0, "magnetic_order": "none"}, "notes_on_the_results": {"notes": ["The bands have a gap of 1.88 eV, against a gap of 1.91 eV without spin–orbit coupling.", "Within 0.3 eV of their bottom, the conduction bands have minima at a point near k = (0.64, 0, 0.08) (2 valleys), at a point near k = (1.14, 0, −0.2) (2 valleys, 0.03 eV higher), at a point near k = (0.64, 0, 0.17) (2 valleys, 0.23 eV higher) and at a point near k = (0.99, 0.1, 0) (2 valleys, 0.27 eV higher). Here k is in the reciprocal axes of the conventional cell. Valleys with a barrier of under 15 meV between them count as one.", "The undoped values hang on the gap, and the coefficient above all on the assumption that electrons and holes have the same relaxation time. At 900 K they hold only for a perfect crystal, since a real one's defects can outnumber so few carriers. At 900 K the coefficient can be tens of μV/K off, since the sums count no state over 18 kT from the Fermi level. At 300 and 600 K the gap is too wide for the sums to give them.", "The highest power factor is sought among the dopings of 10¹⁷ to 10²¹ per cm³ that give the coefficient the carriers' own sign, and leave the Fermi level within 0.5 eV of the gap. At 600 and 900 K it is still rising at one of those limits."]}, "run_times": {"this_property": ["r²SCAN+SOC single point with band energies, 6 runs (28 atoms, 36 k-points): from 12 s (bands at 5 k-points) to 53 s (bands at 136 k-points) on 16 vCPUs (AMD EPYC), summing to 3.6 min.", "BoltzTraP2, band interpolation and Boltzmann transport (28 atoms, 14 bands, 552 irreducible k-points): 22 s on 4 vCPUs (Intel Xeon).", "BoltzTraP2, band interpolation and search for valleys (28 atoms, 14 bands, 552 irreducible k-points): 16 s on 4 vCPUs (Intel Xeon).", "Together these used 61 vCPU-minutes."]}}